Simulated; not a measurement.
{"formula": "Si2H2S3", "space_group": "P-42_1c", "property": "refractive index and optical absorption", "method": {"name": "r²SCAN+rVV10 by independent particles, moved to HSE06's gap, without excitons, local fields, phonons or spin–orbit coupling", "program": "dft", "known_error": "In our tests on three crystals of molecules or rare-gas atoms the refractive index was 6 to 9% too high, partly because their relaxed cells are denser than the measured ones."}, "notes": ["The onsets rest on HSE06's gap, which is too narrow in such crystals, and leave out excitons, which lower a real edge and so take back much of that error, or reverse it. In our two tests, that gap lay 0.3 and 0.4 eV above the measured edge of absorption.", "The remaining notes are on the crystal's structure and ground state.", "In a crystal of molecules, the gap in r²SCAN+rVV10 was typically 35 to 45% narrower than by G₀W₀ in our tests."], "values": {"refractive_index_at_long_wavelengths": 2.08, "electronic_permittivity": 4.32, "refractive_index_at_589_nm": 2.14, "birefringence_at_long_wavelengths": 0.002, "birefringence_at_589_nm": 0.003, "abbe_number": 25, "onset_of_direct_absorption_at_1_per_μm_eV": 4.6, "onset_above_band_gap_eV": 0.36, "onset_of_direct_absorption_at_10_per_μm_eV": 4.8, "direct_absorption_at_589_nm_per_μm": 0, "efficiency_of_an_ideal_solar_cell_0.5_μm_thick_by_direct_absorption_percent": 0.0}, "structure": {"cell": {"a": 7.661, "c": 8.725}, "sites": [["Si", "8e", 0.0664, 0.2083, 0.1341], ["H", "8e", 0.1112, 0.3593, 0.2312], ["S", "4c", 0, 0, 0.2862], ["S", "8e", 0.1503, 0.706, 0.9984]], "relaxed_in": "r²SCAN+rVV10", "starting_structure": "a calculated one from the Materials Project"}, "ground_state": {"method": "r²SCAN+rVV10", "program": "dft", "energy_above_hull_meV_per_atom": 0, "magnetic_order": "none"}, "notes_on_the_results": {"notes": ["Every transition is moved up by 0.66 eV, which makes the least direct gap 4.24 eV, as in HSE06. That is also its band gap.", "The transition across r²SCAN+rVV10's least direct gap, at Γ, is weak: its Kane energy 2|p|²/m is 0.02 eV, as a mean over polarisations (0.03 across c and 0.00 along c). That is summed over the 2 transitions within about 0.03 eV of the lowest. The first transition at that point whose mean Kane energy is 1 eV or more lies 0.53 eV higher.", "Direct absorption that is under 1 per μm, but can still matter in a thick piece, begins at the least direct gap of 4.24 eV.", "Some polarisation reaches 1 per μm at 4.55 eV, and at 4.68 eV all of them do, a spread of 0.14 eV. By axis, it is first reached at 4.55 eV across c and 4.68 eV along c.", "Up to 11 eV, the mean ε₂, smoothed by 0.1 eV, has peaks of 10 at 7.8 eV and 9.6 at 9.2 eV.", "The remaining notes are on the crystal's structure and ground state.", "An estimate puts this formula's other structure higher. It rests on a stored DFT result in the DFT code's r²SCAN, shifted by a fit to the scale of the DFT code's r²SCAN+rVV10. Only the shift depends on a structure that a learned potential relaxed."]}, "run_times": {"this_property": ["HSE06 single point with band energies (28 atoms, 3×3×3 k-mesh, bands at 5 k-points): 24 s on 16 vCPUs (AMD EPYC).", "r²SCAN+rVV10 single point with independent-particle optics (28 atoms, 36 k-points, 18-point k-mesh for the optics, 157 bands, k·p interpolation between the k-points): 66 s on 4 vCPUs (AMD EPYC).", "r²SCAN+rVV10 single point with independent-particle optics (28 atoms, 36 k-points, 1 k-point for the optics, 55 empty bands): 35 s on 4 vCPUs (AMD EPYC).", "Together these used 13 vCPU-minutes."]}}